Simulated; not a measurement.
{"formula": "Y3RhPt2Ga2Sn", "space_group": "Amm2", "property": "plasma frequency and Fermi velocity", "method": {"name": "r²SCAN", "program": "The DFT code and BoltzTraP2 26.3.1", "known_error": "In our tests on 28 metals, its plasma frequencies missed the measured ones by 13% in the median and were mostly too high, most of all in the magnets Fe and FeSn, at 1.7 and 2.6 times the measured."}, "notes": ["BoltzTraP2 interpolated the bands from 501 irreducible k-points. The sums over the Fermi surface are at 300 K, without spin–orbit coupling. The plasma frequency is Drude's, unscreened. All electrons are taken to have one mean free path λ, which isn't calculated. Correlations that make electrons heavier are left out."], "structure": {"cell": {"a": 3.757, "b": 12.857, "c": 7.469}, "sites": [["Y", "2a", 0, 0, 0], ["Y", "4d", 0, 0.2078, 0.4006], ["Rh", "2a", 0, 0, 0.6178], ["Pt", "4e", 0.5, 0.1682, 0.1022], ["Ga", "4e", 0.5, 0.1277, 0.7293], ["Sn", "2b", 0.5, 0, 0.3544]], "relaxed_in": "r²SCAN", "starting_structure": "a calculated one from the Open Quantum Materials Database"}, "values": {"plasma_frequency_eV": 3.7, "rms_fermi_velocity_1e5_m_per_s": 3.92, "resistivity_times_mean_free_path_1e-16_ohm_m2": 16.1, "lowest_plasma_frequency_eV": 3.0, "highest_plasma_frequency_eV": 4.72, "resistivity_times_mean_free_path_along_best_axis_1e-16_ohm_m2": 9.91, "resistivity_times_mean_free_path_along_worst_axis_1e-16_ohm_m2": 24.2}, "ground_state": {"method": "r²SCAN", "program": "dft", "energy_above_hull_meV_per_atom": 22, "magnetic_order": "none"}, "notes_on_the_results": {"notes": ["The plasma frequency is 4.72 eV along a, 3.14 along c and 3.00 along b, with a root mean square of 3.70. On their own k-mesh, these sums have 0.68 states per eV and atom at the Fermi level.", "The resistivity times λ is 9.91 × 10⁻¹⁶ Ω m² along a, 22.5 along c and 24.2 along b, with a harmonic mean of 16.1."]}, "run_times": {"this_property": ["r²SCAN single point with band energies (9 atoms, 256 k-points, bands at 81 k-points): 28 s on 4 vCPUs (AMD EPYC).", "r²SCAN single point with band energies, 4 runs (9 atoms, 256 k-points): from 13 s (bands at 205 k-points) to 29 s (bands at 320 k-points) on 16 vCPUs (AMD EPYC), summing to 92 s.", "BoltzTraP2, band interpolation and Boltzmann transport, 3 runs (9 atoms, 6 bands): from 4 s (81 irreducible k-points) to 8 s (501 irreducible k-points) on 4 vCPUs (AMD EPYC), summing to 17 s.", "Together these used 28 vCPU-minutes."]}}